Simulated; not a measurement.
{"property": "core-level binding energies and their shifts (XPS)", "surface": "bare TiN(100)", "species": "SiF2 (silicon difluoride), adsorbed whole. Its Si is bonded to 1 N of the surface; 2 of its F are each bonded to 1 Ti of the surface.", "structure_from": "r²SCAN+rVV10 in our DFT code relaxed it, after a search with a learned potential. It's the lowest structure found in which the adsorbate stays whole, and its reactions, which may lead lower, weren't searched for. In that functional it lies at -2.19 eV from the clean slab and the free adsorbate.", "series": ["Core levels after adsorption of SiF2 on the metals, nitrides and oxides that meet in selective deposition, changing the surface"], "slab": "The slab was cut from the bulk crystal, with 4 atomic layers. The lowest 2 are held at the bulk's places. Here its cell has 52 Ti, 52 N, Si and 2 F in all, on 1.16 nm², which makes 0.86 of the added species per nm².", "definition": "A binding energy is the energy that takes one electron out of that atom's core shell, with the other electrons relaxed and the nuclei held, as in the main line of an X-ray photoelectron spectrum (XPS). It counts from the Fermi level. For a shift from a gas, the clean face's work function is added. A shift is this line less the other, so that a positive one is a higher binding energy. Its initial-state part is the change in the depth of the shell's Kohn–Sham level without a hole, and its final-state part is the rest, which is negative where the hole is better screened. Satellites, multiplets and vibrations are left out.", "method": "Plane-wave PAW DFT in VASP 6.6.1, in r²SCAN, RPBE and PBEsol, all on that one structure, with a cutoff of 450 eV, real-space projectors, Gaussian smearing of 0.15 eV, a Γ-centred 3×3 mesh, and the Coulomb kernel cut off across the vacuum. The PAW files are Ti_sv, N_GW, Si_GW and F. Each energy is the difference of two self-consistent total energies, with and without the hole (ΔSCF). The hole is spherical and has no spin, and the rest of the core is frozen. The runs have no spin. The electron goes to the Fermi level. Our own classical correction, for a charge and its mirror image with the calculated dipole, takes out the repulsion of the hole's periodic images. Charges are Bader's, from critic2, and count the hole's own. They're only a rough guide to a shift, since a hole makes its atom's basin swell, and the border between two atoms of one element moves easily. So a species' gain of Bader electrons overstates what the hole draws from the slab, most of all where its atom is bonded to the surface. A bond here is a distance within about 0.4 Å of the sum of two covalent radii.", "scale": "The calculation gives only differences, so each functional is made to match one measured line of each element, which no shift depends on: Si 2p3/2 at 107.1 eV in SiH4 gas (our estimate from the 107.3 eV that Ozaki et al., 2016 give for Si 2p, which we take for the doublet's centre); F 1s at 694.31 eV in HF gas (as given by Beach, 1985); Ti 2p3/2 at 453.8 eV from the Fermi level in titanium (as given by the X-Ray Data Booklet); N 1s at 405.52 eV in NH3 gas (as given by Jana and Herbert, 2023).", "known_errors": "Our lab check was on faces of metals, clean and with atoms or small molecules. r²SCAN missed 19 measured shifts of the substrate's own top atoms by 0.07 eV on average, or 20% of their mean size (RPBE by 0.06 eV and PBEsol by 0.06 eV), and by 0.1 at most, and had the right sign in 15 of the 15 of 0.2 eV or more. It missed 34 binding energies by 0.20 eV on average, or 0.05% (RPBE by 0.26 eV and PBEsol by 0.27 eV), and by 0.7 at most. In a change of those from one species or surface to another it missed by 0.29 eV, or 23% of the changes' mean size. That met our own marks. It had no case like this one, with such a species on this sort of substrate, so these values' errors may be larger. The scale of Ti is set in a metallic crystal, and carries over to other materials less well. On such scales r²SCAN's binding energies of gases were off from measurements by -0.1 to +0.1 eV for Sn, -1.2 to -0.3 eV for Ti, -1.1 to -0.3 eV for Cr, +0.3 to +0.4 eV for Fe and +0.2 to +0.9 eV for Co (at most 0.3%), and no other element was tested. A distance between such a line and another element's has that error too, and shifts between like compounds should be surer. On the molecules by which we chose the PAW files, r²SCAN's shifts differed on average from those of all-electron PySCF, whose whole core relaxes, by 0.18 eV for Si (7%; 6 molecules; 0.11 eV in the final-state part alone), 0.03 eV for F (3%; 8 molecules; 0.01 eV in the final-state part alone), 0.09 eV for Ti (3%; 3 molecules; 0.10 eV in the final-state part alone) and 0.04 eV for N (1%; 8 molecules; 0.02 eV in the final-state part alone). In tests on Al, Cu or Ru, a line moved by 0.02 eV on average and 0.07 at most with the holes twice as far apart, at the same coverage (6 holes, in PBEsol); by 0.01 eV on average and 0.02 at most with a finer k-mesh (6 holes, in PBEsol); by 0.04 eV on average and 0.14 at most with a cutoff of 600 eV and exact projectors (6 holes, in r²SCAN). At the top of a tall species the holes' distance moved one by 0.11 eV. No thicker slab of a metal was tested. No shift of a surface species from a free molecule was checked against measurements, and such a one also has the error of the face's vacuum level. The lines are for this coverage, and include the field of the species in the other cells. In three PBEsol tests outside metals, a quarter of the coverage moved a line by 0.14 to 0.37 eV, or 14 to 27% of the species' change to the vacuum level. A line also depends on its structure: bonds 0.02 Å shorter moved one molecule's Hf 4f by 0.22 eV.", "substrate": {"about": "Its own lines are of a hole in a supercell of 128 atoms of the bulk crystal, at the slab's calculated lattice. The scales' crystals have lattices of their own, so even a pure metal's line can differ a little from the one that sets its scale.", "binding_energy_eV": {"Ti 2p3/2": {"r²SCAN": 454.73, "RPBE": 454.75, "PBEsol": 454.76}, "N 1s": {"r²SCAN": 397.22, "RPBE": 397.22, "PBEsol": 397.43}}, "clean_face's_work_function_eV": {"r²SCAN": 2.71, "RPBE": 2.63, "PBEsol": 2.91}, "work_function_with_the_species_in_r²SCAN_eV": 3.43}, "lines": [{"line": "Si 2p3/2", "atom": "Si1", "which_is": "Si in SiF2, bonded to 2 F, and to N of the surface", "atoms_like_it_with_itself": 1, "bond_lengths_ang": {"F": [1.72, 1.72], "surface N": [1.8]}, "height_over_the_clean_face's_outermost_heavy_atom_ang": 1.9, "binding_energy_eV": {"r²SCAN": 101.44, "RPBE": 101.34, "PBEsol": 101.38}, "shifts": [{"from": "free SiF2's Si bonded to 2 F", "eV": {"r²SCAN": -6.06, "RPBE": -6.07, "PBEsol": -5.9}, "initial-state_part_in_r²SCAN_eV": -1.71, "final-state_part_in_r²SCAN_eV": -4.35}], "in_r²SCAN": {"bader_charge_without_and_with_the_hole_e": [1.69, 1.59], "species'_gain_of_bader_electrons_with_the_hole": 0.95, "correction_for_the_hole's_images_already_included_eV": 0.0}}, {"line": "F 1s", "atom": "F2", "which_is": "F in SiF2, bonded to Si, and to Ti of the surface", "atoms_like_it_with_itself": 2, "bond_lengths_ang": {"Si": [1.72], "surface Ti": [2.19]}, "height_over_the_clean_face's_outermost_heavy_atom_ang": 2.0, "binding_energy_eV": {"r²SCAN": 686.22, "RPBE": 686.01, "PBEsol": 686.07}, "shifts": [{"from": "free SiF2's F bonded to Si", "eV": {"r²SCAN": -4.28, "RPBE": -4.41, "PBEsol": -4.24}, "initial-state_part_in_r²SCAN_eV": -1.22, "final-state_part_in_r²SCAN_eV": -3.06}], "in_r²SCAN": {"bader_charge_without_and_with_the_hole_e": [-0.87, -0.11], "species'_gain_of_bader_electrons_with_the_hole": 0.46, "correction_for_the_hole's_images_already_included_eV": -0.02}}, {"line": "Ti 2p3/2", "atom": "Ti3", "which_is": "surface Ti bonded to 5 N, and to F of the species", "atoms_like_it_with_itself": 2, "bond_lengths_ang": {"N": [2.02, 2.04, 2.11, 2.15, 2.22], "species F": [2.19]}, "height_over_the_clean_face's_outermost_heavy_atom_ang": -0.1, "binding_energy_eV": {"r²SCAN": 454.88, "RPBE": 454.88, "PBEsol": 454.88}, "shifts": [{"from": "the substrate's own line", "eV": {"r²SCAN": 0.15, "RPBE": 0.12, "PBEsol": 0.12}, "initial-state_part_in_r²SCAN_eV": 0.26, "final-state_part_in_r²SCAN_eV": -0.11}], "in_r²SCAN": {"bader_charge_without_and_with_the_hole_e": [1.87, 1.5], "correction_for_the_hole's_images_already_included_eV": 0.0}}, {"line": "N 1s", "atom": "N4", "which_is": "surface N bonded to 5 Ti, and to Si of the species", "atoms_like_it_with_itself": 1, "bond_lengths_ang": {"Ti": [2.17, 2.22, 2.22, 2.22, 2.23], "species Si": [1.8]}, "height_over_the_clean_face's_outermost_heavy_atom_ang": 0.1, "binding_energy_eV": {"r²SCAN": 397.29, "RPBE": 397.25, "PBEsol": 397.46}, "shifts": [{"from": "the substrate's own line", "eV": {"r²SCAN": 0.07, "RPBE": 0.03, "PBEsol": 0.02}, "initial-state_part_in_r²SCAN_eV": -0.15, "final-state_part_in_r²SCAN_eV": 0.22}], "in_r²SCAN": {"bader_charge_without_and_with_the_hole_e": [-2.05, -1.65], "correction_for_the_hole's_images_already_included_eV": 0.0}}], "agreement_of_the_functionals": {"shifts_whose_sign_they_agree_on": 3, "shifts_whose_sign_they_disagree_on": 0, "other_shifts_within_0.1_eV_of_zero_in_one_or_more": 1, "their_mean_span": "0.11 eV, or 4% of the shifts' mean size"}, "clean_face's_top_atoms'_binding_energies_in_r²SCAN_eV": ["N bonded to 5 Ti, 0.0 Å deep: 396.83", "Ti bonded to 5 N, 0.2 Å deep: 454.80", "N bonded to 6 Ti, 2.2 Å deep: 397.44", "Ti bonded to 6 N, 2.2 Å deep: 454.55"], "structure": {"about": "In Å, with z along the outward normal. The atoms with lines are numbered, and the rest of the species and the slab's nearest atoms follow.", "cell_ang": [[10.77, 0.0, 0.0], [0.0, 10.77, 0.0], [0.0, 0.0, 19.0]], "atoms": ["Si1 0.00 0.00 0.00", "F2 -1.68 -0.31 0.17", "Ti3 -2.17 -0.40 -1.96", "N4 0.00 0.01 -1.80", "F 0.36 -1.67 0.17", "N -4.14 -0.82 -1.87", "N -2.06 -0.40 -4.00", "N -2.48 1.69 -1.90", "N -1.66 -2.49 -1.91", "Ti 0.01 0.02 -3.97", "Ti 0.44 -2.16 -1.96", "Ti -0.40 2.19 -2.00", "Ti 2.18 0.45 -2.00", "Ti -4.12 -0.81 -4.03", "Ti -4.57 1.27 -2.03", "Ti -2.46 1.66 -4.02", "Ti -3.71 -2.90 -2.03", "Ti -1.64 -2.45 -4.02", "N 2.51 -1.64 -1.90", "N 1.68 2.52 -1.90", "N 0.42 -2.06 -4.00", "N -0.40 2.08 -4.01", "N 2.08 0.43 -4.01", "N 0.85 -4.14 -1.87", "N -4.55 1.26 -4.02", "N -3.72 -2.88 -4.02"]}, "run_times": ["the ground state of a slab in VASP, in PBEsol and then RPBE and then r²SCAN (107 atoms): 2,195 s on 16 vCPUs (Intel Xeon).", "a core hole of a slab in VASP, in PBEsol and then RPBE and then r²SCAN, 4 runs (107 atoms): 1,998 to 3,583 s each on 16 vCPUs (AMD EPYC, Intel Xeon)."]}